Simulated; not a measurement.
{"formula": "BaBi2B4O10", "space_group": "P2_1/c", "property": "point defect", "of": {"defect": "Bi on Ba's site"}, "method": {"name": "HSE06 supercell at one k-point, with the atoms held where r²SCAN left them after a search in PBEsol, and corrected for its size", "program": "VASP 6.6.1, with our DFT code for the band gap and the permittivities, and pydefect 0.10.1 for the correction"}, "notes": ["Charges from +3 to +1 were calculated, in a supercell of 136 atoms whose images lie 12.0 Å apart. There, at one mean-value k-point, away from Γ, VASP relaxed ten defect structures with PBEsol, and then, with r²SCAN, the best at each charge that the defect held. A relaxation stops, often at its first step in the second functional, once it is predicted to gain under 4 meV more in the first or 8 meV in the second, and that gain is counted. One that runs out of steps may have up to 50 meV left. The size correction (after Kumagai and Oba) uses a static permittivity of 11.1 to 16.0 by axis.", "Only the nearest neighbours are listed, so longer bonds may be left out.", "In such a compound of Bi, HSE06's gap may be too wide as well as too narrow, and the levels' depths err with it.", "The remaining notes are on the crystal's structure and ground state.", "With spin–orbit coupling a gap in r²SCAN is usually too narrow, so it needn't be nearer the real one than the gap without."], "caution": "Some of these results are doubtful; see the notes after them.", "values": {"host_band_gap_eV": 4.7, "stable_charges": [1, 0], "further_charges_may_be_stable": true, "transition_levels": [{"charges": "+1/0", "above_valence_band_eV": 3.25, "below_conduction_band_eV": 1.45}]}, "structure": {"cell": {"a": 10.173, "b": 6.392, "c": 12.491, "beta": 102.99}, "sites": [["Ba", "4e", 0.1276, 0.0936, 0.3765], ["Bi", "4e", 0.273, 0.6493, 0.6283], ["Bi", "4e", 0.4834, 0.178, 0.6169], ["B", "4e", 0.0063, 0.1094, 0.1048], ["B", "4e", 0.1971, 0.1292, 0.659], ["B", "4e", 0.2166, 0.5842, 0.3276], ["B", "4e", 0.3879, 0.2049, 0.8297], ["O", "4e", 0.0556, 0.5818, 0.6374], ["O", "4e", 0.0889, 0.2353, 0.5766], ["O", "4e", 0.1264, 0.6641, 0.3996], ["O", "4e", 0.1323, 0.0083, 0.73], ["O", "4e", 0.2733, 0.5024, 0.0966], ["O", "4e", 0.2874, 0.7272, 0.7982], ["O", "4e", 0.2889, 0.2124, 0.2257], ["O", "4e", 0.313, 0.0653, 0.8885], ["O", "4e", 0.4385, 0.124, 0.4054], ["O", "4e", 0.4959, 0.0965, 0.7901]], "relaxed_in": "r²SCAN", "starting_structure": "a calculated one from the Materials Project"}, "ground_state": {"method": "r²SCAN", "program": "our DFT code", "energy_above_hull_meV_per_atom": 0, "magnetic_order": "none"}, "notes_on_the_results": {"notes": ["VASP then ran HSE06 on two of the defect's structures and on the perfect cell, with the atoms held. Those are the states that were stable in r²SCAN or might become so, and the hybrid hasn't tested any other charge. The valence-band top is the perfect cell's highest level, moved by r²SCAN's step from its k-point to the true top, and the gap of 4.7 eV is HSE06's by our DFT code. These values leave out spin–orbit coupling, which narrows the ground state's gap by 0.41 eV.", "As the Fermi level rises through the gap, the defect's charge goes from +1 to 0. (+1/0) lies 3.25 eV above the valence-band top and 1.45 eV below the conduction-band bottom. No negative state was found to be stable in the gap (but no starting structure put a second electron into the first one's distortion).", "Counting from the valence-band top, the study from r²SCAN's energies, in the same gap, has (+1/0) at 2.83 eV. That study's energy at a charge of 0 isn't plain r²SCAN's, whose self-interaction tends to spread a carrier. The trapped electron's energy is taken from its orbital, as calculated in the same structure without that carrier.", "At a charge of +1, it has 7 O at 2.30 to 2.83 Å and 2 B at 2.71 to 3.46 Å, where Ba had 12 O at 2.76 to 3.19 Å and 3 B at 3.12 to 3.36 Å (of which 1 B is now 3.69 Å away and 5 O are now 3.32 to 3.56 Å away), and lies 0.6 Å off the site. At a charge of 0, with one unpaired electron and 80% of the atoms' spin on one Bi, it has 7 O at 2.28 to 3.21 Å and 2 B at 3.21 to 3.45 Å, where Ba had 12 O at 2.76 to 3.19 Å and 3 B at 3.12 to 3.36 Å (of which 1 B is now 3.48 Å away and 5 O are now 3.09 to 3.65 Å away), and lies 0.5 Å off the site.", "With self-interaction taken out, the study in r²SCAN traps an electron 1.87 eV from the conduction-band bottom, at a charge of 0. Methods can differ by half an eV or more on such a carrier, even on one structure.", "No run was made at a negative charge, since the search stops where PBEsol shows no level of the defect's own for more electrons, so such a state isn't ruled out.", "The remaining notes are on the crystal's structure and ground state.", "The ground state's band edges weren't searched for again with spin–orbit coupling, so its gap with that may be too wide.", "Without spin–orbit coupling, a wide gap in r²SCAN of an oxide of Bi is typically within about 10% of the measured edge of absorption."], "on_the_method": {"known_error": "This sort of defect wasn't checked systematically, but donors' levels deeper than 0.1 eV were 0.3 eV from measured ones on average, and anion vacancies' 0.5 eV."}}, "run_times": {"this_property": ["Our DFT code, r²SCAN single point (68 atoms, 18 k-points): 20 s on 16 vCPUs (AMD EPYC).", "Our DFT code, HSE06 single point with band energies (68 atoms, 12 k-points, bands at 2 k-points): 6.1 min on 32 vCPUs (AMD EPYC).", "Our DFT code, r²SCAN single point with band energies (68 atoms, 30 k-points, bands at 4 k-points): 18 s on 16 vCPUs (AMD EPYC).", "Our DFT code, r²SCAN DFPT Γ-point phonons, permittivity and Born charges with their ground state (68 atoms, 18 k-points, further k-points of its own for the field's response): 7.0 min on 16 vCPUs (AMD EPYC).", "pydefect, finite-size charge corrections, 20 runs: 2 to 8 s each on 4 vCPUs, summing to 92 s.", "Its runs, timed or not, include those on the perfect crystal, and the semilocal search for the defect's structures."]}}